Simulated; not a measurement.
{"formula": "SrLa2H8", "space_group": "Immm", "property": "refractive index and optical absorption", "method": {"name": "r²SCAN by independent particles, moved to HSE06's gap, without excitons, local fields, phonons or spin–orbit coupling", "program": "dft", "known_error": "In our tests on 54 crystals with direct gaps over 1.2 eV, it missed the refractive index measured below the gap by 3% on average, while Abbe numbers were about a quarter too high, and absorption near the edge was often only half the measured."}, "notes": ["r²SCAN misplaces the f levels of La, so the transitions from or to them are unreliable.", "The onsets share the error of HSE06's gap. In our tests on 150 semiconductors to which it gave 1 to 4 eV, HSE06 missed the measured gap by 0.3 eV on average, and was up to about 1 eV too narrow in ionic ones.", "Coordinates of k are in the reciprocal axes of the conventional cell.", "The remaining notes are on the crystal's structure and ground state.", "The gap in r²SCAN is typically 20 to 30% too narrow, by our tests."], "caution": "Some of these results are doubtful; see the notes after them.", "structure": {"cell": {"a": 4.021, "b": 5.56, "c": 12.056}, "sites": [["Sr", "2a", 0, 0, 0], ["La", "4i", 0, 0, 0.3219], ["H", "4h", 0, 0.2157, 0.5], ["H", "4j", 0.5, 0, 0.1823], ["H", "8l", 0, 0.273, 0.1568]], "relaxed_in": "r²SCAN", "starting_structure": "a calculated one from the Alexandria database"}, "values": {"refractive_index_at_long_wavelengths": 2.38, "electronic_permittivity": 5.67, "refractive_index_at_589_nm": 2.59, "refractive_index_at_589_nm_by_polarisation": {"along a": 2.65, "along b": 2.61, "along c": 2.51}, "birefringence_at_long_wavelengths": 0.091, "birefringence_at_589_nm": 0.138, "abbe_number": null, "onset_of_direct_absorption_at_1_per_μm_eV": 2.93, "onset_above_band_gap_eV": 0.8, "onset_of_direct_absorption_at_10_per_μm_eV": 3.09, "direct_absorption_at_589_nm_per_μm": 0, "efficiency_of_an_ideal_solar_cell_0.5_μm_thick_by_direct_absorption_percent": 3.7}, "ground_state": {"method": "r²SCAN", "program": "dft", "energy_above_hull_meV_per_atom": 0, "magnetic_order": "none"}, "notes_on_the_results": {"notes": ["Every transition is moved up by 0.32 eV, which makes the least direct gap 2.92 eV, as in HSE06. The band gap in HSE06 is 2.13 eV, and without phonons nothing is absorbed between the two.", "The transition across r²SCAN's least direct gap, at a point near k = (0, 0.25, 1), is allowed: its Kane energy 2|p|²/m is 3.21 eV, as a mean over polarisations (9.6 along a, 0.00 along b and 0.00 along c).", "Some polarisation reaches 1 per μm at 2.92 eV, and at 3.09 eV all of them do, a spread of 0.17 eV. By axis, it is first reached at 2.92 eV along a, 3.04 eV along b and 3.09 eV along c.", "Up to 10 eV, the mean ε₂, smoothed by 0.1 eV, has peaks of 7.7 at 3.7 eV and 6.5 at 5.6 eV.", "The mean index rises by 0.2187 from 656 to 486 nm, for an Abbe number of 7.3, which doesn't count, since with phonons the crystal would absorb some of that light across its indirect gap.", "Sunlight (AM1.5G) offers 12.0 mA/cm² above the band gap of 2.13 eV, of which a film 500 nm thick on a mirror, with no reflection at its front, absorbs 2.2 by direct transitions. With only the radiative loss of a perfect absorber with that gap, a film's efficiency would be 3.7%. With so indirect a gap a real film also absorbs with a phonon's help, as silicon does, and could be far more efficient."]}, "run_times": {"this_property": ["HSE06 single point with band energies (11 atoms, 72 k-points, bands at 4 k-points): 6 s on 16 vCPUs (AMD EPYC).", "r²SCAN single point with independent-particle optics (11 atoms, 128 k-points, 80 bands, k·p interpolation between the k-points): 33 s on 4 vCPUs (Intel Xeon).", "r²SCAN single point with independent-particle optics (11 atoms, 128 k-points, 1 k-point for the optics, 47 empty bands): 8 s on 4 vCPUs (Intel Xeon).", "Together these used 4.3 vCPU-minutes."]}}